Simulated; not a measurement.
{"formula": "Sr2AuGeSi2", "space_group": "Fmmm", "property": "plasma frequency and Fermi velocity", "method": {"name": "r²SCAN", "program": "The DFT code and BoltzTraP2 26.3.1", "known_error": "In our tests on 28 metals, its plasma frequencies missed the measured ones by 13% in the median and were mostly too high, most of all in the magnets Fe and FeSn, at 1.7 and 2.6 times the measured."}, "notes": ["BoltzTraP2 interpolated the bands from 129 irreducible k-points. The sums over the Fermi surface are at 300 K, without spin–orbit coupling. The plasma frequency is Drude's, unscreened. All electrons are taken to have one mean free path λ, which isn't calculated. Correlations that make electrons heavier are left out."], "values": {"plasma_frequency_eV": 1.81, "rms_fermi_velocity_1e5_m_per_s": 5.22, "resistivity_times_mean_free_path_1e-16_ohm_m2": 79.1, "lowest_plasma_frequency_eV": 1.37, "highest_plasma_frequency_eV": 2.25, "resistivity_times_mean_free_path_along_best_axis_1e-16_ohm_m2": 53.4, "resistivity_times_mean_free_path_along_worst_axis_1e-16_ohm_m2": 138}, "structure": {"cell": {"a": 8.455, "b": 9.328, "c": 14.628}, "sites": [["Sr", "8f", 0.25, 0.25, 0.25], ["Sr", "8h", 0, 0.2466, 0], ["Au", "8i", 0, 0, 0.3388], ["Ge", "8i", 0, 0, 0.1634], ["Si", "16n", 0.2486, 0, 0.0804]], "relaxed_in": "r²SCAN", "starting_structure": "a calculated one from the Open Quantum Materials Database"}, "ground_state": {"method": "r²SCAN", "program": "dft", "energy_above_hull_meV_per_atom": 0, "magnetic_order": "none"}, "notes_on_the_results": {"notes": ["The plasma frequency is 2.25 eV along a, 1.70 along c and 1.37 along b, with a root mean square of 1.81. On their own k-mesh, these sums have 0.11 states per eV and atom at the Fermi level.", "The resistivity times λ is 53.4 × 10⁻¹⁶ Ω m² along a, 83.5 along c and 138 along b, with a harmonic mean of 79.1."]}, "run_times": {"this_property": ["r²SCAN single point with band energies, 3 runs (12 atoms, 189 k-points): from 10 s (bands at 58 k-points) to 38 s (bands at 320 k-points) on 16 vCPUs (AMD EPYC), summing to 62 s.", "BoltzTraP2, band interpolation and Boltzmann transport, 2 runs (12 atoms, 5 bands): 4 s (58 irreducible k-points) and 4 s (129 irreducible k-points) on 4 vCPUs (AMD EPYC).", "Together these used 17 vCPU-minutes."]}}